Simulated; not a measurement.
{"material": "amorphous Sb₂₇As₁₈Se₅₅", "nominal_atomic_percent": {"As": 18.0, "Sb": 27.0, "Se": 55.0}, "how_its_cells_were_made": "A learned potential (a NEP) cooled 6 melts of about 100 atoms (starting temperature 1200 K) at 0.7 K/ps, under 0.3 GPa, and another, PET-MAD, annealed them. VASP, in r²SCAN+rVV10 without spin, then relaxed each glass's atoms and volume at 0 K. The melts were cooled under a load, which was chosen to bring six trial glasses near their measured densities. So fast a quench leaves more disorder than a real glass has, and the composition may really crystallise or unmix.", "cell": "Number 4 of 6. One cell's values scatter about the glass's.", "atoms_in_the_cell": {"As": 18, "Sb": 28, "Se": 56}, "structure": {"method": "A learned potential's quench, last relaxed in r²SCAN+rVV10 by our DFT code.", "cubic_cell_side_angstrom": 14.63, "positions_angstrom": {"As": [[4.96, 12.7, 5.59], [8.38, 5.52, 10.25], [2.15, 6.16, 8.82], [3.79, 8.61, 0.58], [11.5, 7.31, 9.72], [3.55, 1.56, 5.17], [10.61, 14.04, 14.3], [0.67, 9.97, 7.75], [3.65, 8.77, 11.27], [4.34, 7.24, 9.36], [11.98, 6.07, 11.78], [5.98, 11.33, 1.49], [7.62, 7.84, 9.88], [4.86, 5.06, 10.5], [8.31, 8.24, 7.46], [1.99, 10.82, 5.79], [6.62, 4.61, 8.77], [6.2, 8.88, 1.2]], "Sb": [[12.59, 6.89, 3.03], [5.07, 1.45, 7.9], [3.32, 1.91, 11.8], [10.44, 1.19, 2.93], [7.71, 4.36, 14.56], [3.84, 4.64, 14.4], [7.49, 14.21, 3.2], [14.59, 5.61, 14.2], [11.15, 14.47, 10.52], [1.44, 11.25, 10.04], [4.87, 14.41, 14.34], [10.04, 11.27, 9.24], [1.12, 1.61, 8.34], [6.84, 4.17, 3.9], [12.84, 2.25, 14.63], [13.82, 13.32, 1.86], [13.75, 0.42, 5.47], [9.53, 2.4, 6.23], [12.9, 3.08, 10.09], [1.76, 5.56, 2.93], [14.08, 6.27, 6.44], [9.31, 8.88, 3.61], [11.9, 9.11, 6.39], [10.27, 6.95, 0.01], [7.76, 11.59, 14.15], [5.75, 9.47, 5.31], [2.18, 11.49, 1.84], [7.23, 13.75, 10.58]], "Se": [[1.31, 1.95, 4.66], [10.27, 1.86, 0.02], [7.73, 14.43, 0.67], [12.98, 1.82, 2.59], [10.26, 5.55, 8.67], [11.64, 12.01, 11.16], [6.39, 2.92, 1.66], [3.12, 9.25, 2.83], [5.77, 1.67, 12.83], [4.77, 14.14, 3.59], [9.57, 13.81, 8.52], [9.72, 8.6, 10.82], [10.61, 0.17, 5.42], [5.79, 12.58, 12.65], [12.91, 7.8, 13.1], [6.33, 13.83, 7.19], [9.86, 3.63, 3.97], [14.05, 8.51, 4.98], [13.59, 4.81, 4.35], [1.23, 8.88, 11.16], [2.46, 14.58, 13.2], [4.13, 3.7, 4.46], [12.89, 14.47, 13.48], [2.01, 6.06, 6.42], [10.79, 9.07, 1.44], [14.41, 14.08, 7.79], [9.04, 0.43, 11.94], [7.16, 9.05, 13.62], [3.58, 9.27, 6.7], [10.75, 10.73, 4.78], [6.59, 7.1, 6.21], [8.36, 6.13, 1.68], [14.34, 10.83, 1.31], [7.01, 2.31, 9.43], [4.18, 6.15, 1.91], [13.21, 11.11, 7.57], [13.59, 3.16, 7.62], [3.98, 10.83, 10.0], [3.21, 4.0, 9.0], [14.02, 12.74, 4.4], [3.57, 0.22, 9.75], [7.28, 10.41, 7.24], [11.21, 13.08, 1.89], [7.66, 11.61, 3.27], [3.28, 10.96, 14.24], [2.82, 13.02, 6.56], [10.44, 6.86, 4.76], [11.82, 5.1, 1.1], [7.0, 2.13, 5.53], [7.89, 11.26, 10.69], [5.97, 5.92, 13.42], [2.32, 6.1, 12.92], [0.49, 7.36, 1.43], [14.03, 5.3, 10.77], [0.25, 1.52, 10.79], [1.27, 3.7, 1.22]]}}, "density": {"method": "The volume that VASP's r²SCAN+rVV10 gave after the learned potential's quench.", "known_error": "It was about 4% under the measured density in 32 chalcogenide glasses and films.", "g_per_cm3": 4.87}, "thermal_conductivity": {"method": "Calculated by the harmonic theory of Allen and Feldman, in r²SCAN+rVV10 without spin, by our plane-wave PAW DFT code. That relaxed the cell's atoms again at its volume, to 0.003 eV/Å, and found its force constants by perturbation theory, at 300 eV and Γ. They were interpolated to 4×4×4 wavevectors, with the long-ranged forces of the Born charges. A mode's diffusivity sums its couplings to the others by the heat flux, and we gave that sum's delta function a Gaussian's standard deviation of 0.35 meV, which is four spacings of the lower half of the modes. The modes have Bose–Einstein statistics, and the structure is frozen at every temperature. Anharmonicity, the long free paths of sound waves, any electrons' heat and a film's interfaces are left out.", "known_error": "It usually reads low, and it failed its check on changes. For about 35 chalcogenide glasses and films at room temperature, it gave a median of about 0.75 of the measured value, and 0.6 to 1.15 for eight in ten. Most bulk selenides read about 0.7, as did Ge₂Sb₂Te₅, the best-measured film, while one laboratory's films and two Te-rich glasses mostly read high. It followed the changes among bulk Ge–Ga–Se glasses, but among like tellurides it did worse than assuming none. Other temperatures are unchecked, and many such glasses soften or crystallise below 600 K.", "cautions": ["Some of these results are doubtful; see the notes after them."], "at_300_k_w_per_m_k": 0.149, "along_x_y_and_z_at_300_k_w_per_m_k": [0.183, 0.125, 0.14], "by_temperature_w_per_m_k": {"100 K": 0.135, "150 K": 0.143, "200 K": 0.147, "250 K": 0.148, "300 K": 0.149, "400 K": 0.151, "500 K": 0.151, "600 K": 0.151}, "notes_on_the_results": {"cautions": ["In this cell, some interpolated modes away from Γ are imaginary, and are left out."]}}, "dielectric_response": {"method": "Perturbation theory in r²SCAN+rVV10 by our DFT code, on one shifted k-point, with the ions' part from the harmonic modes at Γ. One soft mode can dominate that part in a cell.", "known_error": "These weren't checked against measurements, and defect levels in a quenched cell's gap can inflate them. In 99 chalcogenide cells the electronic constant was a median 6% above that of a method in VASP, and the static one 9%. In this cell, the program warned that the k-points may be too few for this response.", "electronic_dielectric_constant": 10.1, "static_dielectric_constant": 24.1, "mean_born_charges_e": {"As": 1.17, "Sb": 2.9, "Se": -1.83}}, "run_times": ["r²SCAN+rVV10 relaxation, perturbation theory with a field and Allen–Feldman sums in our DFT code (102 atoms): 1,079 s on 16 vCPUs (AMD EPYC)."]}